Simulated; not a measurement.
{"formula": "Sr2YCu2GaO7", "space_group": "Ima2", "property": "electronic permittivity and Born charges", "method": {"name": "HSE06 perturbation theory, with the ions held, on the structure from r²SCAN, in its magnetic order", "program": "dft", "known_error": "In our tests of HSE06 on 15 magnetic insulators, beside four in which it gave no value or didn't finish, the electronic permittivity was typically 6% from the measured one, and no crystal's mean error was much over 10%, except in two compounds of Eu, whose values were 20 and 51% too high."}, "notes": ["The indices and the reflectance, at normal incidence, hold well below the gap and above the vibrations, and the polarisability is by Clausius and Mossotti's relation. A single permittivity is a mean over directions, and the single index and the reflectance follow from the mean electronic permittivity. The principal indices are listed lowest first, and the birefringence is their spread.", "Tensors have x along a and y in the plane of a and b, and a Born tensor is that of the atom at its site's listed position, with a row for each direction of the field. An element's sites are numbered in the structure's order.", "The structure's stability wasn't tested in HSE06.", "The remaining notes are on the crystal's structure and ground state.", "r²SCAN can choose the wrong magnetic order, or give one to a crystal that really has none."], "caution": "Some of these results are doubtful; see the notes after them.", "values": {"electronic_permittivity": 4.12, "refractive_index": 2.03, "principal_refractive_indices": [1.936, 2.072, 2.08], "birefringence": 0.144, "reflectance_below_the_gap": 0.116, "electronic_polarisability_Å3_per_formula_unit": 20.4, "electronic_permittivity_tensor": [[3.75, 0, 0], [0, 4.33, 0], [0, 0, 4.29]], "born_charges_e": [{"site": "Sr", "mean": 2.52, "tensor": [[2.65, -0.04, 0.06], [-0.1, 2.49, -0.02], [0.1, -0.04, 2.43]]}, {"site": "Y", "mean": 3.74, "tensor": [[3.64, 0.05, 0], [0.03, 3.82, 0], [0, 0, 3.76]]}, {"site": "Cu", "mean": 1.97, "tensor": [[1.19, -0.04, 0.02], [0.04, 2.42, 0.01], [0.01, -0.01, 2.3]]}, {"site": "Ga", "mean": 2.66, "tensor": [[3.05, 0, 0], [0, 2.29, -0.04], [0, 0.24, 2.64]]}, {"site": "O1", "mean": -2.14, "tensor": [[-2.16, 0, 0], [0, -1.92, 0.39], [0, 0.42, -2.35]]}, {"site": "O2", "mean": -2.25, "tensor": [[-1.77, -0.02, -0.01], [-0.02, -2.53, 0.35], [-0.01, 0.34, -2.44]]}, {"site": "O3", "mean": -2.2, "tensor": [[-1.7, 0, 0.01], [-0.01, -2.48, -0.34], [0.01, -0.37, -2.42]]}, {"site": "O4", "mean": -2.17, "tensor": [[-2.63, 0.32, 0.14], [0.4, -1.99, -0.06], [0.15, 0, -1.9]]}]}, "structure": {"cell": {"a": 22.901, "b": 5.462, "c": 5.369}, "sites": [["Sr", "8c", 0.1508, 0.0151, 0], ["Y", "4a", 0, 0, 0.0025], ["Cu", "8c", 0.0713, 0.5007, 0.0029], ["Ga", "4b", 0.25, 0.5699, 0.96], ["O", "4b", 0.25, 0.617, 0.6096], ["O", "8c", 0.062, 0.2466, 0.2497], ["O", "8c", 0.0644, 0.7474, 0.2556], ["O", "8c", 0.176, 0.0416, 0.5241]], "relaxed_in": "r²SCAN", "starting_structure": "a calculated one from the Materials Project"}, "ground_state": {"method": "r²SCAN", "program": "dft", "energy_above_hull_meV_per_atom": 0, "magnetic_order": "antiferromagnetic"}, "notes_on_the_results": {"notes": ["Where the gap without exact exchange is narrow or closed, as it is here, HSE06's electronic permittivity can be far off.", "The remaining notes are on the crystal's structure and ground state.", "Without a U, the gap in r²SCAN of a compound with moments on an open d shell can be several times too narrow."]}, "run_times": {"this_property": ["HSE06 single point (26 atoms, 25 k-points, spin-polarised): 99 s on 16 vCPUs (AMD EPYC).", "HSE06 DFPT permittivity and Born charges with their ground state (26 atoms, 25 k-points, spin-polarised): 28 min on 32 vCPUs (AMD EPYC).", "Together these used 15 vCPU-hours."]}}